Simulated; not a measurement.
{"formula": "K3NbSe4", "space_group": "Pnma", "property": "large polarons", "method": {"name": "r²SCAN+rVV10, by Fröhlich's model and Feynman's solution of it, from the band masses, the Born charges and the vibrations at Γ, with the response to a field in r²SCAN", "program": "dft", "known_error": "In our tests on six simple semiconductors and halides, the electrons' coupling lay within 20% of the value that follows from measurements in five (listed by Devreese, arXiv:cond-mat/0004497) and was half of it in CuCl (whose measured phonon we took from memory), and holes, edges of d or f bands and compounds of Pb, Bi or Po weren't tested."}, "notes": ["Spin–orbit coupling is left out. Where an edge is made of the levels of Se, other than s levels, it can change that carrier's mass severalfold, and the other values change with the mass.", "Masses are in electron masses, at the polar phonons' energy from each band edge, and α is the Fröhlich coupling. The model leaves out short-range forces, which can trap a carrier whatever its α.", "Here k is in the reciprocal vectors of the cell that is given.", "The remaining notes are on the crystal's structure and ground state.", "The gap in r²SCAN+rVV10 is typically 20 to 30% too narrow, by our tests."], "values": {"electron_frohlich_coupling": 5.91, "electron_polaron_binding_meV": null, "electron_polaron_mass_m_e": null, "hole_frohlich_coupling": 4.2, "hole_polaron_binding_meV": 73, "hole_polaron_mass_m_e": 4.5, "mean_longitudinal_polar_phonon_meV": 16}, "structure": {"cell": {"a": 9.597, "b": 11.005, "c": 9.659}, "sites": [["K", "4c", 0.1298, 0.25, 0.0886], ["K", "8d", 0.0562, 0.5457, 0.2923], ["Nb", "4c", 0.2122, 0.25, 0.5156], ["Se", "4c", 0.19, 0.25, 0.7624], ["Se", "4c", 0.4824, 0.25, 0.0848], ["Se", "8d", 0.1657, 0.5698, 0.9479]], "relaxed_in": "r²SCAN+rVV10", "starting_structure": "a calculated one from the Materials Project"}, "ground_state": {"method": "r²SCAN+rVV10", "program": "dft", "energy_above_hull_meV_per_atom": 0, "magnetic_order": "none"}, "notes_on_the_results": {"notes": ["ε∞ is 4.21 and ε₀ is 8.24, and 1/ε∞ − 1/ε₀, as a mean over directions, is 0.114. The longitudinal polar modes that screen most lie between 6 and 42 meV. One mean stands for them only roughly.", "Electrons, at Γ: the conductivity mass is 2.5, and α uses ⟨√m⟩² = 2.7. Summed over the polar modes, α is 5.91, and with a mean phonon of 16 meV the length √(ħ/2mω) is 9.4 Å. The polaron is bound by 105 meV, and its mass is 25. With the band's anisotropy, the coupling is taken to add to the polaron's mass as α = 6.58 would in a round band. By direction and band, the masses run from about 1.5 to 6.5 or more, so one mass stands for them only roughly. The polaron's binding and mass count as no value, since so strongly coupled a carrier may well trap itself and hop, which a large polaron's model doesn't describe.", "Holes, at Γ: the conductivity mass is 1.5, and α uses ⟨√m⟩² = 1.5. Summed over the polar modes, α is 4.20, and with a mean phonon of 16 meV the length √(ħ/2mω) is 12.4 Å. The polaron is bound by 73.2 meV, and its mass is 4.5. Another valley at the zone-boundary point k = (0, 0.5, 0.5), 0.12 eV further from the gap, is left out."]}, "run_times": {"this_property": ["r²SCAN+rVV10 finite-difference Γ-point phonons with their ground state (32 atoms, 3×3×3 k-mesh): 10 min on 16 vCPUs (Intel Xeon).", "r²SCAN DFPT permittivity and Born charges with their ground state (32 atoms, 3×3×3 k-mesh, further k-points of its own for the field's response): 2.6 min on 16 vCPUs (Intel Xeon).", "r²SCAN+rVV10 single point with band energies, 4 runs (32 atoms, 8 k-points): from 9 s (bands at 4 k-points) to 62 s (bands at 56 k-points) on 16 vCPUs (Intel Xeon), summing to 1.7 min.", "Together these used 3.9 vCPU-hours."]}}